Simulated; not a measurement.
{"series": "F atoms in place of O in amorphous In–Ga–Zn oxides in which Zn is 1/3 of the cations", "what_changes": "how much of the rest is Ga, in place of In, and the rate of cooling where the members' names differ in it", "about": "These values are gathered from the members' own records, and the series may have further members that aren't given here. A pair of members is compared in the methods that have both. The methods disagree on it if two put it in opposite orders, each by more than any stated margin, and it's otherwise too close to tell if one is within that margin. Signs are counted likewise. A percentage is null where the mean size is within the margin. Agreement between methods doesn't show that they're right.", "quantities": [{"quantity": "the mean over sites of the barrier of the lowest hop found at charge +1 (F moves to another place), in eV", "methods_and_checks": ["Plane-wave PAW DFT in our DFT code, in periodic amorphous cells of about 72 metal atoms that a learned potential quenched and r²SCAN relaxed. r²SCAN found the structures, and the hybrids are single points there. DD-PBE0 has 1/ε∞ of exact exchange, and HISS is a double range-separated hybrid. Each site is an O that was chosen at random, apart from its cell's others. \"HSE06, relaxed\" is no single point, but has each structure converged again in HSE06. At each charge DFT relaxed starting structures about the site. Where a first round of those gave a form of the wanted sort, with an even number of electrons, a learned potential proposed more. The lowest form of that sort was taken, which needn't be the lowest in the cell. Where hops were searched, it then settled, step by step, into any lower minimum that it reaches with its charge kept, either over less than 0.2 eV or, if that minimum is no hop away, by a way no higher than its lowest hop. The film wasn't annealed about it. At +1 it's the ion F⁻ at the chosen O's site, or within 2.5 Å of it. At −1, r²SCAN searched for a form that traps two further electrons on metals, of which one lies within 4.2 Å of that site or of the ion. Where there is none, or the level (+1/−1) lies over the conduction edge, it's a shallow donor as far as this search shows, and any such trap is at most metastable. Its starts had the ion at or beside its site, so that form and level are for an ion that has had no time to diffuse away. Parting into a neutral vacancy and a distant ion is often lower, and is estimated apart, where both were calculated. That adds the vacancy's formation energy to that of the added ion that is its cell's lowest in r²SCAN, with no interaction or barrier. Charge 0 wasn't searched, since all three traps of one electron that we tested gave it to the band in a larger cell. A hop moves the defect by over 1.5 Å, or changes which anions are bonded to each other. It keeps its charge all the way, and in r²SCAN has a barrier back of at least 0.15 eV. Ways on which the charge leaves for a band weren't aimed at, and don't count. A move of under 2.5 Å counts only if the ion both loses a metal and gains one. Changing places with an O was hardly searched. A hop may only cross the void that it's in, and leaving that can take several times as much, so the lowest doesn't show how mobile it is. Its hops were aimed at places between the film's atoms. Most leave its own site vacant, though an O may move in. Those by way of a second vacancy, which may be far lower, weren't searched. A hop's barrier is r²SCAN's highest saddle over the start, with no zero-point energy or correction for images. Where it has several, those within 0.1 eV of that one were tested too, and some lower ones, as where its prefactor is large. Its rate adds the waiting time over any of them that lengthens the wait by a quarter or more in some method. An untested one may still be the slowest. A rate is along that one way, and counts no time in any minimum but the start. A hop's end may fall further. A single hop may be undone, so these aren't the activation energies of diffusion. A hop is a site's lowest of its sort in r²SCAN, even where the defect would sooner ionise. A site has no value where none of that sort was converged, and may have none where its search suggests a lower one, so those that have one needn't be typical. Nor has it one in a method in which the hop is shallow, with a filled level at its start or a counted saddle over the conduction edge or within 0.3 eV of it. Of a site's hops that end with the same sort of bonds among anions, only the lowest counts, and none does where a lower way was left unjoined. Two sites that lead to one form and hop count once. The methods share their sites, so they can agree on a difference that is only the sites' scatter. At 14 sites of seven such defects in two compositions, r²SCAN's search was repeated with about twice the starts and paths. Two, of F and Cl in an O's place, found lower starts and hadn't ended. Of the others' 14 lowest barriers, eight stayed within 0.05 eV, and six fell, by 3 to 23%, so a lower hop is often missed. Converged again in cells four times as large, in r²SCAN at the lower cutoff, 13 barriers moved by 0.06 eV (root mean square; 4% of their mean), and one of them by about 20%. Another, which moves 26 atoms, didn't converge there. At the same structures, 94 r²SCAN barriers, none of them O₂'s, differed in VASP by 0.05 eV (root mean square; 4% of their mean), and the oxide ion's by 9%. Against the RPA at the same structures, 131 barriers of F, Cl, N₂ and the oxide ion differed by 8% in r²SCAN, 4% in HSE06, 5% in DD-PBE0 and 14% in HISS (root mean squares, over their mean of 1.3 eV). These defects' prefactors weren't tested, and nor was the harmonic approximation. We know of no measured barrier or rate that is surely this defect's, so these values are unchecked."], "members": [{"member": "In:Ga:Zn = 2:0:1, cooled at 30 K/ps", "note": "Over 12 of 16 sites, with a standard error of about 0.09. Those that have it needn't be typical.", "r²SCAN": 1.26, "HSE06": 1.27, "DD-PBE0": 1.27, "HISS": 1.31, "HSE06, relaxed": 1.26}, {"member": "In:Ga:Zn = 5:1:3, cooled at 10 K/ps", "note": "Over 10 of 12 sites, with a standard error of about 0.16.", "r²SCAN": 1.37, "HSE06": 1.44, "DD-PBE0": 1.45, "HISS": 1.58, "HSE06, relaxed": 1.44}, {"member": "In:Ga:Zn = 3:1:2, cooled at 10 K/ps", "note": "Over 13 of 14 sites, with a standard error of about 0.16.", "r²SCAN": 1.25, "HSE06": 1.21, "DD-PBE0": 1.21, "HISS": 1.18, "HSE06, relaxed": 1.21}, {"member": "In:Ga:Zn = 4:2:3, cooled at 10 K/ps", "note": "Over 11 of 12 sites, with a standard error of about 0.11.", "r²SCAN": 1.62, "HSE06": 1.66, "DD-PBE0": 1.68, "HISS": 1.81, "HSE06, relaxed": 1.67}, {"member": "In:Ga:Zn = 1:1:1, cooled at 10 K/ps", "note": "Over 26 of 32 sites, with a standard error of about 0.10.", "r²SCAN": 1.76, "HSE06": 1.8, "DD-PBE0": 1.81, "HISS": 1.89, "HSE06, relaxed": 1.79}, {"member": "In:Ga:Zn = 1:3:2, cooled at 10 K/ps", "note": "Over 11 of 16 sites, with a standard error of about 0.14. Those that have it needn't be typical.", "r²SCAN": 1.62, "HSE06": 1.63, "DD-PBE0": 1.65, "HISS": 1.72, "HSE06, relaxed": 1.63}, {"member": "In:Ga:Zn = 0:2:1, cooled at 10 K/ps", "note": "Over 16 of 16 sites, with a standard error of about 0.09.", "r²SCAN": 1.53, "HSE06": 1.56, "DD-PBE0": 1.59, "HISS": 1.67, "HSE06, relaxed": 1.56}], "agreement": {"margin": 0.23, "all methods": {"on_each_member's_sign": {"agree": 7, "disagree": 0}, "on_each_pair's_order": {"agree": 9, "disagree": 0, "too_close_to_tell": 12}}, "HSE06 against r²SCAN": {"on_each_member's_sign": {"agree": 7, "disagree": 0}, "on_each_pair's_order": {"agree": 9, "disagree": 0, "too_close_to_tell": 12}, "mean_difference": 0.0229, "mean_absolute_difference_as_percent_of_the_mean_size": 2.3, "mean_absolute_difference_in_changes_between_members_as_percent_of_their_mean_size": 16.8}, "DD-PBE0 against r²SCAN": {"on_each_member's_sign": {"agree": 7, "disagree": 0}, "on_each_pair's_order": {"agree": 9, "disagree": 0, "too_close_to_tell": 12}, "mean_difference": 0.0357, "mean_absolute_difference_as_percent_of_the_mean_size": 3.2, "mean_absolute_difference_in_changes_between_members_as_percent_of_their_mean_size": 19.6}, "HISS against r²SCAN": {"on_each_member's_sign": {"agree": 7, "disagree": 0}, "on_each_pair's_order": {"agree": 9, "disagree": 0, "too_close_to_tell": 12}, "mean_difference": 0.107, "mean_absolute_difference_as_percent_of_the_mean_size": 8.5, "mean_absolute_difference_in_changes_between_members_as_percent_of_their_mean_size": 46.4}, "HSE06, relaxed against r²SCAN": {"on_each_member's_sign": {"agree": 7, "disagree": 0}, "on_each_pair's_order": {"agree": 9, "disagree": 0, "too_close_to_tell": 12}, "mean_difference": 0.0214, "mean_absolute_difference_as_percent_of_the_mean_size": 2.2, "mean_absolute_difference_in_changes_between_members_as_percent_of_their_mean_size": 18.0}}}, {"quantity": "the mean over sites of log10 of the rate per second of the lowest hop found at charge +1 (F moves to another place), at 400 °C", "methods_and_checks": ["Plane-wave PAW DFT in our DFT code, in periodic amorphous cells of about 72 metal atoms that a learned potential quenched and r²SCAN relaxed. r²SCAN found the structures, and the hybrids are single points there. DD-PBE0 has 1/ε∞ of exact exchange, and HISS is a double range-separated hybrid. Each site is an O that was chosen at random, apart from its cell's others. \"HSE06, relaxed\" is no single point, but has each structure converged again in HSE06. At each charge DFT relaxed starting structures about the site. Where a first round of those gave a form of the wanted sort, with an even number of electrons, a learned potential proposed more. The lowest form of that sort was taken, which needn't be the lowest in the cell. Where hops were searched, it then settled, step by step, into any lower minimum that it reaches with its charge kept, either over less than 0.2 eV or, if that minimum is no hop away, by a way no higher than its lowest hop. The film wasn't annealed about it. At +1 it's the ion F⁻ at the chosen O's site, or within 2.5 Å of it. At −1, r²SCAN searched for a form that traps two further electrons on metals, of which one lies within 4.2 Å of that site or of the ion. Where there is none, or the level (+1/−1) lies over the conduction edge, it's a shallow donor as far as this search shows, and any such trap is at most metastable. Its starts had the ion at or beside its site, so that form and level are for an ion that has had no time to diffuse away. Parting into a neutral vacancy and a distant ion is often lower, and is estimated apart, where both were calculated. That adds the vacancy's formation energy to that of the added ion that is its cell's lowest in r²SCAN, with no interaction or barrier. Charge 0 wasn't searched, since all three traps of one electron that we tested gave it to the band in a larger cell. A hop moves the defect by over 1.5 Å, or changes which anions are bonded to each other. It keeps its charge all the way, and in r²SCAN has a barrier back of at least 0.15 eV. Ways on which the charge leaves for a band weren't aimed at, and don't count. A move of under 2.5 Å counts only if the ion both loses a metal and gains one. Changing places with an O was hardly searched. A hop may only cross the void that it's in, and leaving that can take several times as much, so the lowest doesn't show how mobile it is. Its hops were aimed at places between the film's atoms. Most leave its own site vacant, though an O may move in. Those by way of a second vacancy, which may be far lower, weren't searched. A hop's barrier is r²SCAN's highest saddle over the start, with no zero-point energy or correction for images. Where it has several, those within 0.1 eV of that one were tested too, and some lower ones, as where its prefactor is large. Its rate adds the waiting time over any of them that lengthens the wait by a quarter or more in some method. An untested one may still be the slowest. A rate is along that one way, and counts no time in any minimum but the start. A hop's end may fall further. A single hop may be undone, so these aren't the activation energies of diffusion. A hop is a site's lowest of its sort in r²SCAN, even where the defect would sooner ionise. A site has no value where none of that sort was converged, and may have none where its search suggests a lower one, so those that have one needn't be typical. Nor has it one in a method in which the hop is shallow, with a filled level at its start or a counted saddle over the conduction edge or within 0.3 eV of it. Of a site's hops that end with the same sort of bonds among anions, only the lowest counts, and none does where a lower way was left unjoined. Rates are from harmonic transition-state theory with quantum modes and no thermal expansion, times Skodje and Truhlar's tunnelling factor for a parabolic barrier. A prefactor is one saddle's rate divided by exp(−barrier/kT), so it includes the zero-point energy, which the barrier leaves out. Every method's rate has r²SCAN's prefactor, in which any other mode within 15 cm⁻¹ of zero counts as 15. Two sites that lead to one form and hop count once. The methods share their sites, so they can agree on a difference that is only the sites' scatter. At 14 sites of seven such defects in two compositions, r²SCAN's search was repeated with about twice the starts and paths. Two, of F and Cl in an O's place, found lower starts and hadn't ended. Of the others' 14 lowest barriers, eight stayed within 0.05 eV, and six fell, by 3 to 23%, so a lower hop is often missed. Converged again in cells four times as large, in r²SCAN at the lower cutoff, 13 barriers moved by 0.06 eV (root mean square; 4% of their mean), and one of them by about 20%. Another, which moves 26 atoms, didn't converge there. At the same structures, 94 r²SCAN barriers, none of them O₂'s, differed in VASP by 0.05 eV (root mean square; 4% of their mean), and the oxide ion's by 9%. Against the RPA at the same structures, 131 barriers of F, Cl, N₂ and the oxide ion differed by 8% in r²SCAN, 4% in HSE06, 5% in DD-PBE0 and 14% in HISS (root mean squares, over their mean of 1.3 eV). These defects' prefactors weren't tested, and nor was the harmonic approximation. We know of no measured barrier or rate that is surely this defect's, so these values are unchecked."], "members": [{"member": "In:Ga:Zn = 2:0:1, cooled at 30 K/ps", "note": "Over 12 of 16 sites, with a standard error of about 0.80. Those that have it needn't be typical.", "r²SCAN": 4.0, "HSE06": 3.9, "DD-PBE0": 3.9, "HISS": 3.5, "HSE06, relaxed": 4.0}, {"member": "In:Ga:Zn = 5:1:3, cooled at 10 K/ps", "note": "Over 10 of 12 sites, with a standard error of about 1.29.", "r²SCAN": 3.0, "HSE06": 2.4, "DD-PBE0": 2.4, "HISS": 1.4, "HSE06, relaxed": 2.5}, {"member": "In:Ga:Zn = 3:1:2, cooled at 10 K/ps", "note": "Over 13 of 14 sites, with a standard error of about 1.18.", "r²SCAN": 3.0, "HSE06": 3.3, "DD-PBE0": 3.3, "HISS": 3.5, "HSE06, relaxed": 3.3}, {"member": "In:Ga:Zn = 4:2:3, cooled at 10 K/ps", "note": "Over 11 of 12 sites, with a standard error of about 0.86.", "r²SCAN": 1.1, "HSE06": 0.8, "DD-PBE0": 0.7, "HISS": -0.3, "HSE06, relaxed": 0.7}, {"member": "In:Ga:Zn = 1:1:1, cooled at 10 K/ps", "note": "Over 25 of 32 sites, with a standard error of about 0.78. Those that have it needn't be typical.", "r²SCAN": 0.3, "HSE06": 0.1, "DD-PBE0": -0.1, "HISS": -0.7, "HSE06, relaxed": 0.1}, {"member": "In:Ga:Zn = 1:3:2, cooled at 10 K/ps", "note": "Over 11 of 16 sites, with a standard error of about 1.07. Those that have it needn't be typical.", "r²SCAN": 0.5, "HSE06": 0.5, "DD-PBE0": 0.3, "HISS": -0.2, "HSE06, relaxed": 0.5}, {"member": "In:Ga:Zn = 0:2:1, cooled at 10 K/ps", "note": "Over 16 of 16 sites, with a standard error of about 0.67.", "r²SCAN": 1.5, "HSE06": 1.3, "DD-PBE0": 1.1, "HISS": 0.5, "HSE06, relaxed": 1.3}], "agreement": {"margin": 1.82, "all methods": {"on_each_member's_sign": {"agree": 2, "disagree": 0, "too_close_to_tell": 5}, "on_each_pair's_order": {"agree": 8, "disagree": 0, "too_close_to_tell": 13}}, "HSE06 against r²SCAN": {"on_each_member's_sign": {"agree": 3, "disagree": 0, "too_close_to_tell": 4}, "on_each_pair's_order": {"agree": 9, "disagree": 0, "too_close_to_tell": 12}, "mean_difference": -0.157, "mean_absolute_difference_as_percent_of_the_mean_size": 12.7, "mean_absolute_difference_in_changes_between_members_as_percent_of_their_mean_size": null}, "DD-PBE0 against r²SCAN": {"on_each_member's_sign": {"agree": 3, "disagree": 0, "too_close_to_tell": 4}, "on_each_pair's_order": {"agree": 9, "disagree": 0, "too_close_to_tell": 12}, "mean_difference": -0.257, "mean_absolute_difference_as_percent_of_the_mean_size": 17.9, "mean_absolute_difference_in_changes_between_members_as_percent_of_their_mean_size": null}, "HISS against r²SCAN": {"on_each_member's_sign": {"agree": 2, "disagree": 0, "too_close_to_tell": 5}, "on_each_pair's_order": {"agree": 8, "disagree": 0, "too_close_to_tell": 13}, "mean_difference": -0.814, "mean_absolute_difference_as_percent_of_the_mean_size": 50.0, "mean_absolute_difference_in_changes_between_members_as_percent_of_their_mean_size": null}, "HSE06, relaxed against r²SCAN": {"on_each_member's_sign": {"agree": 3, "disagree": 0, "too_close_to_tell": 4}, "on_each_pair's_order": {"agree": 9, "disagree": 0, "too_close_to_tell": 12}, "mean_difference": -0.143, "mean_absolute_difference_as_percent_of_the_mean_size": 11.9, "mean_absolute_difference_in_changes_between_members_as_percent_of_their_mean_size": null}}}, {"quantity": "the mean over sites of the formation energy at charge +1, in eV", "methods_and_checks": ["Plane-wave PAW DFT in our DFT code, in periodic amorphous cells of about 72 metal atoms that a learned potential quenched and r²SCAN relaxed. r²SCAN found the structures, and the hybrids are single points there. DD-PBE0 has 1/ε∞ of exact exchange, and HISS is a double range-separated hybrid. Each site is an O that was chosen at random, apart from its cell's others. \"HSE06, relaxed\" is no single point, but has each structure converged again in HSE06. At each charge DFT relaxed starting structures about the site. Where a first round of those gave a form of the wanted sort, with an even number of electrons, a learned potential proposed more. The lowest form of that sort was taken, which needn't be the lowest in the cell. Where hops were searched, it then settled, step by step, into any lower minimum that it reaches with its charge kept, either over less than 0.2 eV or, if that minimum is no hop away, by a way no higher than its lowest hop. The film wasn't annealed about it. At +1 it's the ion F⁻ at the chosen O's site, or within 2.5 Å of it. At −1, r²SCAN searched for a form that traps two further electrons on metals, of which one lies within 4.2 Å of that site or of the ion. Where there is none, or the level (+1/−1) lies over the conduction edge, it's a shallow donor as far as this search shows, and any such trap is at most metastable. Its starts had the ion at or beside its site, so that form and level are for an ion that has had no time to diffuse away. Parting into a neutral vacancy and a distant ion is often lower, and is estimated apart, where both were calculated. That adds the vacancy's formation energy to that of the added ion that is its cell's lowest in r²SCAN, with no interaction or barrier. Charge 0 wasn't searched, since all three traps of one electron that we tested gave it to the band in a larger cell. A formation energy has the Fermi level at the same method's conduction edge, counts F from ½F₂ and O from ½O₂ at rest, and has Kumagai and Oba's correction for a charge's images. A level (q/q′) is the Fermi level at which those charges' lowest forms tie. Unless they say otherwise, levels are counted from the same method's conduction edge in the perfect cell, with its atoms at rest, so a positive one is in the band. The valence edge is that cell's highest filled level, and a level under it means that the holes would rather be in the band. Two charges' forms may lie at different places, and what is calculated from both then includes the energy of that move. A site that has no such form, as one that traps nothing, has no value. Two sites that lead to one form count once. The methods share their sites, so they can agree on a difference that is only the sites' scatter. At 30 sites of ten such defects in three compositions, r²SCAN's search was repeated with up to twice the starts and other random shakes. Of their 55 forms, 51 kept their energy within 0.05 eV. The other four differed by 0.3 to 0.5 eV (20 to 35% of r²SCAN's mean gap), two each way, so a search can miss a lower form. The two that fell were among the five traps beside F or Cl, so the level (+1/−1) may well be too high, there by 0.15 eV. In cells four times as large, relaxed again in r²SCAN at the lower cutoff and with no new search, 55 formation energies moved by 0.13 eV, and 39 levels by 0.12 (root mean squares; both about 9% of that gap). Those of charged added O, of two holes and of two trapped electrons moved by up to 0.5. At the same structures, 16 r²SCAN levels differed in VASP by 0.04 eV, and 47 formation energies by 0.08 (root mean squares; 3 and 6% of that gap). From each method's conduction edge, 27 two-electron levels of added O, and of N, F or Cl in an O's place, lay on average 0.60 eV higher in r²SCAN than in the RPA with G₀W₀'s edge, and 0.42 higher in HSE06 (20 and 14% of G₀W₀'s gap). DD-PBE0's and HISS's differed from the RPA's by 2 and 4% of it (root mean squares). No energy or level of this defect in an amorphous film was compared with a measurement, so those and their trends with composition are unchecked. In crystals, the enthalpies of making ZnF₂ and GaF₃ from their metals' oxides and F₂, with O₂ given off, were compared with measured ones, at 298 K and with r²SCAN's harmonic modes. HSE06's were 2.5% off (0.05 eV for each F; a root mean square), within our bar of 0.2 eV, r²SCAN's and DD-PBE0's 3%, and HISS's 6%. In crystalline In₂O₃ and ZnO, r²SCAN's search found no form that traps further electrons. That agrees with measured films of In₂O₃ and (Mg,Zn)O, in which F is a shallow donor, though most of their F gives no carrier. HSE06's gap of amorphous InGaZnO₄ is 21% under measured ones, and DD-PBE0's and HISS's are 8 to 9% over."], "members": [{"member": "In:Ga:Zn = 2:0:1, cooled at 30 K/ps", "note": "Over 15 of 16 sites, with a standard error of about 0.07. At 8 of the 16 sites r²SCAN found no trap for further electrons at the defect. Hops were searched at 16 sites, which lets a form settle lower.", "r²SCAN": -1.84, "HSE06": -1.65, "DD-PBE0": -1.36, "HISS": -1.32, "HSE06, relaxed": -1.6}, {"member": "In:Ga:Zn = 5:1:3, cooled at 10 K/ps", "note": "Over 12 of 12 sites, with a standard error of about 0.11. At 2 of the 12 sites r²SCAN found no trap for further electrons at the defect. Hops were searched at 12 sites, which lets a form settle lower.", "r²SCAN": -1.45, "HSE06": -1.3, "DD-PBE0": -0.98, "HISS": -0.99, "HSE06, relaxed": -1.25}, {"member": "In:Ga:Zn = 3:1:2, cooled at 10 K/ps", "note": "Over 14 of 14 sites, with a standard error of about 0.09. At 1 of the 14 sites r²SCAN found no trap for further electrons at the defect. Hops were searched at 13 sites, which lets a form settle lower.", "r²SCAN": -1.28, "HSE06": -1.09, "DD-PBE0": -0.76, "HISS": -0.77, "HSE06, relaxed": -1.05}, {"member": "In:Ga:Zn = 4:2:3, cooled at 10 K/ps", "note": "Over 12 of 12 sites, with a standard error of about 0.09. Hops were searched at 11 sites, which lets a form settle lower.", "r²SCAN": -1.22, "HSE06": -1.02, "DD-PBE0": -0.66, "HISS": -0.7, "HSE06, relaxed": -0.95}, {"member": "In:Ga:Zn = 1:1:1, cooled at 10 K/ps", "note": "Over 30 of 32 sites, with a standard error of about 0.06. At 1 of the 32 sites r²SCAN found no trap for further electrons at the defect. Hops were searched at 32 sites, which lets a form settle lower.", "r²SCAN": -1.09, "HSE06": -0.87, "DD-PBE0": -0.48, "HISS": -0.53, "HSE06, relaxed": -0.83}, {"member": "In:Ga:Zn = 1:3:2, cooled at 10 K/ps", "note": "Over 15 of 16 sites, with a standard error of about 0.10. Hops were searched at 16 sites, which lets a form settle lower.", "r²SCAN": -0.57, "HSE06": -0.28, "DD-PBE0": 0.19, "HISS": 0.15, "HSE06, relaxed": -0.25}, {"member": "In:Ga:Zn = 0:2:1, cooled at 10 K/ps", "note": "Over 16 of 16 sites, with a standard error of about 0.11. Hops were searched at 16 sites, which lets a form settle lower.", "r²SCAN": -0.37, "HSE06": -0.08, "DD-PBE0": 0.45, "HISS": 0.3, "HSE06, relaxed": -0.06}], "agreement": {"margin": 0.15, "all methods": {"on_each_member's_sign": {"agree": 5, "disagree": 2}, "on_each_pair's_order": {"agree": 18, "disagree": 0, "too_close_to_tell": 3}}, "HSE06 against r²SCAN": {"on_each_member's_sign": {"agree": 6, "disagree": 0, "too_close_to_tell": 1}, "on_each_pair's_order": {"agree": 19, "disagree": 0, "too_close_to_tell": 2}, "mean_difference": 0.219, "mean_absolute_difference_as_percent_of_the_mean_size": 19.6, "mean_absolute_difference_in_changes_between_members_as_percent_of_their_mean_size": 10.2}, "DD-PBE0 against r²SCAN": {"on_each_member's_sign": {"agree": 5, "disagree": 2}, "on_each_pair's_order": {"agree": 19, "disagree": 0, "too_close_to_tell": 2}, "mean_difference": 0.603, "mean_absolute_difference_as_percent_of_the_mean_size": 54.0, "mean_absolute_difference_in_changes_between_members_as_percent_of_their_mean_size": 26.7}, "HISS against r²SCAN": {"on_each_member's_sign": {"agree": 5, "disagree": 1, "too_close_to_tell": 1}, "on_each_pair's_order": {"agree": 18, "disagree": 0, "too_close_to_tell": 3}, "mean_difference": 0.566, "mean_absolute_difference_as_percent_of_the_mean_size": 50.6, "mean_absolute_difference_in_changes_between_members_as_percent_of_their_mean_size": 17.9}, "HSE06, relaxed against r²SCAN": {"on_each_member's_sign": {"agree": 6, "disagree": 0, "too_close_to_tell": 1}, "on_each_pair's_order": {"agree": 19, "disagree": 0, "too_close_to_tell": 2}, "mean_difference": 0.261, "mean_absolute_difference_as_percent_of_the_mean_size": 23.4, "mean_absolute_difference_in_changes_between_members_as_percent_of_their_mean_size": 8.6}}}, {"quantity": "the mean over sites of the Fermi level at which the ion at charge +1 would take two electrons and part into a neutral vacancy and a distant ion, from the conduction edge, in eV", "methods_and_checks": ["Plane-wave PAW DFT in our DFT code, in periodic amorphous cells of about 72 metal atoms that a learned potential quenched and r²SCAN relaxed. r²SCAN found the structures, and the hybrids are single points there. DD-PBE0 has 1/ε∞ of exact exchange, and HISS is a double range-separated hybrid. Each site is an O that was chosen at random, apart from its cell's others. \"HSE06, relaxed\" is no single point, but has each structure converged again in HSE06. At each charge DFT relaxed starting structures about the site. Where a first round of those gave a form of the wanted sort, with an even number of electrons, a learned potential proposed more. The lowest form of that sort was taken, which needn't be the lowest in the cell. Where hops were searched, it then settled, step by step, into any lower minimum that it reaches with its charge kept, either over less than 0.2 eV or, if that minimum is no hop away, by a way no higher than its lowest hop. The film wasn't annealed about it. At +1 it's the ion F⁻ at the chosen O's site, or within 2.5 Å of it. At −1, r²SCAN searched for a form that traps two further electrons on metals, of which one lies within 4.2 Å of that site or of the ion. Where there is none, or the level (+1/−1) lies over the conduction edge, it's a shallow donor as far as this search shows, and any such trap is at most metastable. Its starts had the ion at or beside its site, so that form and level are for an ion that has had no time to diffuse away. Parting into a neutral vacancy and a distant ion is often lower, and is estimated apart, where both were calculated. That adds the vacancy's formation energy to that of the added ion that is its cell's lowest in r²SCAN, with no interaction or barrier. Charge 0 wasn't searched, since all three traps of one electron that we tested gave it to the band in a larger cell. A formation energy has the Fermi level at the same method's conduction edge, counts F from ½F₂ and O from ½O₂ at rest, and has Kumagai and Oba's correction for a charge's images. A level (q/q′) is the Fermi level at which those charges' lowest forms tie. Unless they say otherwise, levels are counted from the same method's conduction edge in the perfect cell, with its atoms at rest, so a positive one is in the band. The valence edge is that cell's highest filled level, and a level under it means that the holes would rather be in the band. Two charges' forms may lie at different places, and what is calculated from both then includes the energy of that move. A site that has no such form, as one that traps nothing, has no value. Two sites that lead to one form count once. The methods share their sites, so they can agree on a difference that is only the sites' scatter. At 30 sites of ten such defects in three compositions, r²SCAN's search was repeated with up to twice the starts and other random shakes. Of their 55 forms, 51 kept their energy within 0.05 eV. The other four differed by 0.3 to 0.5 eV (20 to 35% of r²SCAN's mean gap), two each way, so a search can miss a lower form. The two that fell were among the five traps beside F or Cl, so the level (+1/−1) may well be too high, there by 0.15 eV. In cells four times as large, relaxed again in r²SCAN at the lower cutoff and with no new search, 55 formation energies moved by 0.13 eV, and 39 levels by 0.12 (root mean squares; both about 9% of that gap). Those of charged added O, of two holes and of two trapped electrons moved by up to 0.5. At the same structures, 16 r²SCAN levels differed in VASP by 0.04 eV, and 47 formation energies by 0.08 (root mean squares; 3 and 6% of that gap). From each method's conduction edge, 27 two-electron levels of added O, and of N, F or Cl in an O's place, lay on average 0.60 eV higher in r²SCAN than in the RPA with G₀W₀'s edge, and 0.42 higher in HSE06 (20 and 14% of G₀W₀'s gap). DD-PBE0's and HISS's differed from the RPA's by 2 and 4% of it (root mean squares). No energy or level of this defect in an amorphous film was compared with a measurement, so those and their trends with composition are unchecked. In crystals, the enthalpies of making ZnF₂ and GaF₃ from their metals' oxides and F₂, with O₂ given off, were compared with measured ones, at 298 K and with r²SCAN's harmonic modes. HSE06's were 2.5% off (0.05 eV for each F; a root mean square), within our bar of 0.2 eV, r²SCAN's and DD-PBE0's 3%, and HISS's 6%. In crystalline In₂O₃ and ZnO, r²SCAN's search found no form that traps further electrons. That agrees with measured films of In₂O₃ and (Mg,Zn)O, in which F is a shallow donor, though most of their F gives no carrier. HSE06's gap of amorphous InGaZnO₄ is 21% under measured ones, and DD-PBE0's and HISS's are 8 to 9% over."], "members": [{"member": "In:Ga:Zn = 2:0:1, cooled at 30 K/ps", "note": "Over 11 of 16 sites, with a standard error of about 0.08. Those that have it needn't be typical. At 3 of the 11 the vacancy is shallow in r²SCAN. Hops were searched at 16 sites, which lets a form settle lower.", "HSE06": 0.87, "DD-PBE0": 0.58, "HISS": 0.58, "HSE06, relaxed": 0.82}, {"member": "In:Ga:Zn = 5:1:3, cooled at 10 K/ps", "note": "Over 8 of 12 sites, with a standard error of about 0.10. Those that have it needn't be typical. At 1 of the 8 the vacancy is shallow in r²SCAN. Hops were searched at 12 sites, which lets a form settle lower.", "r²SCAN": 1.06, "HSE06": 0.92, "DD-PBE0": 0.6, "HISS": 0.63, "HSE06, relaxed": 0.88}, {"member": "In:Ga:Zn = 3:1:2, cooled at 10 K/ps", "note": "Over 11 of 14 sites, with a standard error of about 0.09. Those that have it needn't be typical. At 2 of the 11 the vacancy is shallow in r²SCAN. Hops were searched at 13 sites, which lets a form settle lower.", "r²SCAN": 0.79, "HSE06": 0.6, "DD-PBE0": 0.26, "HISS": 0.3, "HSE06, relaxed": 0.57}, {"member": "In:Ga:Zn = 4:2:3, cooled at 10 K/ps", "note": "Over 10 of 12 sites, with a standard error of about 0.05. At 2 of the 10 the vacancy is shallow in r²SCAN. Hops were searched at 11 sites, which lets a form settle lower.", "r²SCAN": 0.83, "HSE06": 0.66, "DD-PBE0": 0.31, "HISS": 0.42, "HSE06, relaxed": 0.62}, {"member": "In:Ga:Zn = 1:1:1, cooled at 10 K/ps", "note": "Over 29 of 32 sites, with a standard error of about 0.04. At 4 of the 29 the vacancy is shallow in r²SCAN. Hops were searched at 32 sites, which lets a form settle lower.", "r²SCAN": 0.77, "HSE06": 0.57, "DD-PBE0": 0.18, "HISS": 0.27, "HSE06, relaxed": 0.53}, {"member": "In:Ga:Zn = 1:3:2, cooled at 10 K/ps", "note": "Over 13 of 16 sites, with a standard error of about 0.06. Hops were searched at 16 sites, which lets a form settle lower.", "r²SCAN": 0.45, "HSE06": 0.22, "DD-PBE0": -0.24, "HISS": -0.09, "HSE06, relaxed": 0.19}, {"member": "In:Ga:Zn = 0:2:1, cooled at 10 K/ps", "note": "Over 14 of 16 sites, with a standard error of about 0.05. Hops were searched at 16 sites, which lets a form settle lower.", "r²SCAN": 0.38, "HSE06": 0.13, "DD-PBE0": -0.39, "HISS": -0.16, "HSE06, relaxed": 0.11}]}, {"quantity": "the mean over sites of the energy of filling the same site's vacancy from ½F₂, from charge 0 to +1, with electrons at the conduction edge, in eV", "methods_and_checks": ["Plane-wave PAW DFT in our DFT code, in periodic amorphous cells of about 72 metal atoms that a learned potential quenched and r²SCAN relaxed. r²SCAN found the structures, and the hybrids are single points there. DD-PBE0 has 1/ε∞ of exact exchange, and HISS is a double range-separated hybrid. Each site is an O that was chosen at random, apart from its cell's others. \"HSE06, relaxed\" is no single point, but has each structure converged again in HSE06. At each charge DFT relaxed starting structures about the site. Where a first round of those gave a form of the wanted sort, with an even number of electrons, a learned potential proposed more. The lowest form of that sort was taken, which needn't be the lowest in the cell. Where hops were searched, it then settled, step by step, into any lower minimum that it reaches with its charge kept, either over less than 0.2 eV or, if that minimum is no hop away, by a way no higher than its lowest hop. The film wasn't annealed about it. At +1 it's the ion F⁻ at the chosen O's site, or within 2.5 Å of it. At −1, r²SCAN searched for a form that traps two further electrons on metals, of which one lies within 4.2 Å of that site or of the ion. Where there is none, or the level (+1/−1) lies over the conduction edge, it's a shallow donor as far as this search shows, and any such trap is at most metastable. Its starts had the ion at or beside its site, so that form and level are for an ion that has had no time to diffuse away. Parting into a neutral vacancy and a distant ion is often lower, and is estimated apart, where both were calculated. That adds the vacancy's formation energy to that of the added ion that is its cell's lowest in r²SCAN, with no interaction or barrier. Charge 0 wasn't searched, since all three traps of one electron that we tested gave it to the band in a larger cell. A formation energy has the Fermi level at the same method's conduction edge, counts F from ½F₂ and O from ½O₂ at rest, and has Kumagai and Oba's correction for a charge's images. A level (q/q′) is the Fermi level at which those charges' lowest forms tie. Unless they say otherwise, levels are counted from the same method's conduction edge in the perfect cell, with its atoms at rest, so a positive one is in the band. The valence edge is that cell's highest filled level, and a level under it means that the holes would rather be in the band. Two charges' forms may lie at different places, and what is calculated from both then includes the energy of that move. A site that has no such form, as one that traps nothing, has no value. Two sites that lead to one form count once. The methods share their sites, so they can agree on a difference that is only the sites' scatter. At 30 sites of ten such defects in three compositions, r²SCAN's search was repeated with up to twice the starts and other random shakes. Of their 55 forms, 51 kept their energy within 0.05 eV. The other four differed by 0.3 to 0.5 eV (20 to 35% of r²SCAN's mean gap), two each way, so a search can miss a lower form. The two that fell were among the five traps beside F or Cl, so the level (+1/−1) may well be too high, there by 0.15 eV. In cells four times as large, relaxed again in r²SCAN at the lower cutoff and with no new search, 55 formation energies moved by 0.13 eV, and 39 levels by 0.12 (root mean squares; both about 9% of that gap). Those of charged added O, of two holes and of two trapped electrons moved by up to 0.5. At the same structures, 16 r²SCAN levels differed in VASP by 0.04 eV, and 47 formation energies by 0.08 (root mean squares; 3 and 6% of that gap). From each method's conduction edge, 27 two-electron levels of added O, and of N, F or Cl in an O's place, lay on average 0.60 eV higher in r²SCAN than in the RPA with G₀W₀'s edge, and 0.42 higher in HSE06 (20 and 14% of G₀W₀'s gap). DD-PBE0's and HISS's differed from the RPA's by 2 and 4% of it (root mean squares). No energy or level of this defect in an amorphous film was compared with a measurement, so those and their trends with composition are unchecked. In crystals, the enthalpies of making ZnF₂ and GaF₃ from their metals' oxides and F₂, with O₂ given off, were compared with measured ones, at 298 K and with r²SCAN's harmonic modes. HSE06's were 2.5% off (0.05 eV for each F; a root mean square), within our bar of 0.2 eV, r²SCAN's and DD-PBE0's 3%, and HISS's 6%. In crystalline In₂O₃ and ZnO, r²SCAN's search found no form that traps further electrons. That agrees with measured films of In₂O₃ and (Mg,Zn)O, in which F is a shallow donor, though most of their F gives no carrier. HSE06's gap of amorphous InGaZnO₄ is 21% under measured ones, and DD-PBE0's and HISS's are 8 to 9% over."], "members": [{"member": "In:Ga:Zn = 2:0:1, cooled at 30 K/ps", "note": "Over 11 of 16 sites, with a standard error of about 0.18. Those that have it needn't be typical. Hops were searched at 16 sites, which lets a form settle lower.", "HSE06": -4.72, "DD-PBE0": -4.45, "HISS": -4.83, "HSE06, relaxed": -4.65}, {"member": "In:Ga:Zn = 5:1:3, cooled at 10 K/ps", "note": "Over 8 of 12 sites, with a standard error of about 0.16. Those that have it needn't be typical. Hops were searched at 12 sites, which lets a form settle lower.", "r²SCAN": -5.15, "HSE06": -4.78, "DD-PBE0": -4.49, "HISS": -4.9, "HSE06, relaxed": -4.73}, {"member": "In:Ga:Zn = 3:1:2, cooled at 10 K/ps", "note": "Over 11 of 14 sites, with a standard error of about 0.15. Those that have it needn't be typical. Hops were searched at 13 sites, which lets a form settle lower.", "r²SCAN": -4.81, "HSE06": -4.38, "DD-PBE0": -4.08, "HISS": -4.48, "HSE06, relaxed": -4.34}, {"member": "In:Ga:Zn = 4:2:3, cooled at 10 K/ps", "note": "Over 10 of 12 sites, with a standard error of about 0.09. Hops were searched at 11 sites, which lets a form settle lower.", "r²SCAN": -4.89, "HSE06": -4.5, "DD-PBE0": -4.2, "HISS": -4.64, "HSE06, relaxed": -4.44}, {"member": "In:Ga:Zn = 1:1:1, cooled at 10 K/ps", "note": "Over 29 of 32 sites, with a standard error of about 0.07. Hops were searched at 32 sites, which lets a form settle lower.", "r²SCAN": -4.9, "HSE06": -4.5, "DD-PBE0": -4.18, "HISS": -4.61, "HSE06, relaxed": -4.46}, {"member": "In:Ga:Zn = 1:3:2, cooled at 10 K/ps", "note": "Over 12 of 16 sites, with a standard error of about 0.10. Those that have it needn't be typical. Hops were searched at 16 sites, which lets a form settle lower.", "r²SCAN": -4.4, "HSE06": -3.95, "DD-PBE0": -3.57, "HISS": -3.98, "HSE06, relaxed": -3.91}, {"member": "In:Ga:Zn = 0:2:1, cooled at 10 K/ps", "note": "Over 14 of 16 sites, with a standard error of about 0.11. Hops were searched at 16 sites, which lets a form settle lower.", "r²SCAN": -4.37, "HSE06": -3.92, "DD-PBE0": -3.52, "HISS": -3.96, "HSE06, relaxed": -3.9}]}, {"quantity": "the mean over sites of the energy of filling the same site's vacancy from ½F₂, from charge +2 to +1, with electrons at the conduction edge, in eV", "methods_and_checks": ["Plane-wave PAW DFT in our DFT code, in periodic amorphous cells of about 72 metal atoms that a learned potential quenched and r²SCAN relaxed. r²SCAN found the structures, and the hybrids are single points there. DD-PBE0 has 1/ε∞ of exact exchange, and HISS is a double range-separated hybrid. Each site is an O that was chosen at random, apart from its cell's others. \"HSE06, relaxed\" is no single point, but has each structure converged again in HSE06. At each charge DFT relaxed starting structures about the site. Where a first round of those gave a form of the wanted sort, with an even number of electrons, a learned potential proposed more. The lowest form of that sort was taken, which needn't be the lowest in the cell. Where hops were searched, it then settled, step by step, into any lower minimum that it reaches with its charge kept, either over less than 0.2 eV or, if that minimum is no hop away, by a way no higher than its lowest hop. The film wasn't annealed about it. At +1 it's the ion F⁻ at the chosen O's site, or within 2.5 Å of it. At −1, r²SCAN searched for a form that traps two further electrons on metals, of which one lies within 4.2 Å of that site or of the ion. Where there is none, or the level (+1/−1) lies over the conduction edge, it's a shallow donor as far as this search shows, and any such trap is at most metastable. Its starts had the ion at or beside its site, so that form and level are for an ion that has had no time to diffuse away. Parting into a neutral vacancy and a distant ion is often lower, and is estimated apart, where both were calculated. That adds the vacancy's formation energy to that of the added ion that is its cell's lowest in r²SCAN, with no interaction or barrier. Charge 0 wasn't searched, since all three traps of one electron that we tested gave it to the band in a larger cell. A formation energy has the Fermi level at the same method's conduction edge, counts F from ½F₂ and O from ½O₂ at rest, and has Kumagai and Oba's correction for a charge's images. A level (q/q′) is the Fermi level at which those charges' lowest forms tie. Unless they say otherwise, levels are counted from the same method's conduction edge in the perfect cell, with its atoms at rest, so a positive one is in the band. The valence edge is that cell's highest filled level, and a level under it means that the holes would rather be in the band. Two charges' forms may lie at different places, and what is calculated from both then includes the energy of that move. A site that has no such form, as one that traps nothing, has no value. Two sites that lead to one form count once. The methods share their sites, so they can agree on a difference that is only the sites' scatter. At 30 sites of ten such defects in three compositions, r²SCAN's search was repeated with up to twice the starts and other random shakes. Of their 55 forms, 51 kept their energy within 0.05 eV. The other four differed by 0.3 to 0.5 eV (20 to 35% of r²SCAN's mean gap), two each way, so a search can miss a lower form. The two that fell were among the five traps beside F or Cl, so the level (+1/−1) may well be too high, there by 0.15 eV. In cells four times as large, relaxed again in r²SCAN at the lower cutoff and with no new search, 55 formation energies moved by 0.13 eV, and 39 levels by 0.12 (root mean squares; both about 9% of that gap). Those of charged added O, of two holes and of two trapped electrons moved by up to 0.5. At the same structures, 16 r²SCAN levels differed in VASP by 0.04 eV, and 47 formation energies by 0.08 (root mean squares; 3 and 6% of that gap). From each method's conduction edge, 27 two-electron levels of added O, and of N, F or Cl in an O's place, lay on average 0.60 eV higher in r²SCAN than in the RPA with G₀W₀'s edge, and 0.42 higher in HSE06 (20 and 14% of G₀W₀'s gap). DD-PBE0's and HISS's differed from the RPA's by 2 and 4% of it (root mean squares). No energy or level of this defect in an amorphous film was compared with a measurement, so those and their trends with composition are unchecked. In crystals, the enthalpies of making ZnF₂ and GaF₃ from their metals' oxides and F₂, with O₂ given off, were compared with measured ones, at 298 K and with r²SCAN's harmonic modes. HSE06's were 2.5% off (0.05 eV for each F; a root mean square), within our bar of 0.2 eV, r²SCAN's and DD-PBE0's 3%, and HISS's 6%. In crystalline In₂O₃ and ZnO, r²SCAN's search found no form that traps further electrons. That agrees with measured films of In₂O₃ and (Mg,Zn)O, in which F is a shallow donor, though most of their F gives no carrier. HSE06's gap of amorphous InGaZnO₄ is 21% under measured ones, and DD-PBE0's and HISS's are 8 to 9% over."], "members": [{"member": "In:Ga:Zn = 2:0:1, cooled at 30 K/ps", "note": "Over 13 of 16 sites, with a standard error of about 0.16. Hops were searched at 16 sites, which lets a form settle lower.", "r²SCAN": -3.91, "HSE06": -3.82, "DD-PBE0": -4.12, "HISS": -4.51, "HSE06, relaxed": -3.85}, {"member": "In:Ga:Zn = 5:1:3, cooled at 10 K/ps", "note": "Over 8 of 12 sites, with a standard error of about 0.13. Those that have it needn't be typical. Hops were searched at 12 sites, which lets a form settle lower.", "r²SCAN": -4.13, "HSE06": -4.15, "DD-PBE0": -4.5, "HISS": -4.93, "HSE06, relaxed": -4.18}, {"member": "In:Ga:Zn = 3:1:2, cooled at 10 K/ps", "note": "Over 11 of 14 sites, with a standard error of about 0.16. Those that have it needn't be typical. Hops were searched at 13 sites, which lets a form settle lower.", "r²SCAN": -4.37, "HSE06": -4.29, "DD-PBE0": -4.66, "HISS": -4.99, "HSE06, relaxed": -4.31}, {"member": "In:Ga:Zn = 4:2:3, cooled at 10 K/ps", "note": "Over 9 of 12 sites, with a standard error of about 0.11. Those that have it needn't be typical. Hops were searched at 11 sites, which lets a form settle lower.", "r²SCAN": -4.34, "HSE06": -4.35, "DD-PBE0": -4.76, "HSE06, relaxed": -4.37}, {"member": "In:Ga:Zn = 1:1:1, cooled at 10 K/ps", "note": "Over 28 of 32 sites, with a standard error of about 0.08. Hops were searched at 32 sites, which lets a form settle lower.", "r²SCAN": -4.56, "HSE06": -4.58, "DD-PBE0": -5.04, "HISS": -5.32, "HSE06, relaxed": -4.6}, {"member": "In:Ga:Zn = 1:3:2, cooled at 10 K/ps", "note": "Over 12 of 16 sites, with a standard error of about 0.19. Those that have it needn't be typical. Hops were searched at 16 sites, which lets a form settle lower.", "r²SCAN": -4.57, "HSE06": -4.63, "DD-PBE0": -5.19, "HISS": -5.36, "HSE06, relaxed": -4.66}, {"member": "In:Ga:Zn = 0:2:1, cooled at 10 K/ps", "note": "Over 13 of 16 sites, with a standard error of about 0.14. Hops were searched at 16 sites, which lets a form settle lower.", "r²SCAN": -4.81, "HSE06": -4.88, "DD-PBE0": -5.53, "HISS": -5.57, "HSE06, relaxed": -4.89}]}, {"quantity": "the mean over sites of the level (+1/−1) from the conduction edge, in eV", "methods_and_checks": ["Plane-wave PAW DFT in our DFT code, in periodic amorphous cells of about 72 metal atoms that a learned potential quenched and r²SCAN relaxed. r²SCAN found the structures, and the hybrids are single points there. DD-PBE0 has 1/ε∞ of exact exchange, and HISS is a double range-separated hybrid. Each site is an O that was chosen at random, apart from its cell's others. \"HSE06, relaxed\" is no single point, but has each structure converged again in HSE06. At each charge DFT relaxed starting structures about the site. Where a first round of those gave a form of the wanted sort, with an even number of electrons, a learned potential proposed more. The lowest form of that sort was taken, which needn't be the lowest in the cell. Where hops were searched, it then settled, step by step, into any lower minimum that it reaches with its charge kept, either over less than 0.2 eV or, if that minimum is no hop away, by a way no higher than its lowest hop. The film wasn't annealed about it. At +1 it's the ion F⁻ at the chosen O's site, or within 2.5 Å of it. At −1, r²SCAN searched for a form that traps two further electrons on metals, of which one lies within 4.2 Å of that site or of the ion. Where there is none, or the level (+1/−1) lies over the conduction edge, it's a shallow donor as far as this search shows, and any such trap is at most metastable. Its starts had the ion at or beside its site, so that form and level are for an ion that has had no time to diffuse away. Parting into a neutral vacancy and a distant ion is often lower, and is estimated apart, where both were calculated. That adds the vacancy's formation energy to that of the added ion that is its cell's lowest in r²SCAN, with no interaction or barrier. Charge 0 wasn't searched, since all three traps of one electron that we tested gave it to the band in a larger cell. A formation energy has the Fermi level at the same method's conduction edge, counts F from ½F₂ and O from ½O₂ at rest, and has Kumagai and Oba's correction for a charge's images. A level (q/q′) is the Fermi level at which those charges' lowest forms tie. Unless they say otherwise, levels are counted from the same method's conduction edge in the perfect cell, with its atoms at rest, so a positive one is in the band. The valence edge is that cell's highest filled level, and a level under it means that the holes would rather be in the band. Two charges' forms may lie at different places, and what is calculated from both then includes the energy of that move. A site that has no such form, as one that traps nothing, has no value. Two sites that lead to one form count once. The methods share their sites, so they can agree on a difference that is only the sites' scatter. At 30 sites of ten such defects in three compositions, r²SCAN's search was repeated with up to twice the starts and other random shakes. Of their 55 forms, 51 kept their energy within 0.05 eV. The other four differed by 0.3 to 0.5 eV (20 to 35% of r²SCAN's mean gap), two each way, so a search can miss a lower form. The two that fell were among the five traps beside F or Cl, so the level (+1/−1) may well be too high, there by 0.15 eV. In cells four times as large, relaxed again in r²SCAN at the lower cutoff and with no new search, 55 formation energies moved by 0.13 eV, and 39 levels by 0.12 (root mean squares; both about 9% of that gap). Those of charged added O, of two holes and of two trapped electrons moved by up to 0.5. At the same structures, 16 r²SCAN levels differed in VASP by 0.04 eV, and 47 formation energies by 0.08 (root mean squares; 3 and 6% of that gap). From each method's conduction edge, 27 two-electron levels of added O, and of N, F or Cl in an O's place, lay on average 0.60 eV higher in r²SCAN than in the RPA with G₀W₀'s edge, and 0.42 higher in HSE06 (20 and 14% of G₀W₀'s gap). DD-PBE0's and HISS's differed from the RPA's by 2 and 4% of it (root mean squares). No energy or level of this defect in an amorphous film was compared with a measurement, so those and their trends with composition are unchecked. In crystals, the enthalpies of making ZnF₂ and GaF₃ from their metals' oxides and F₂, with O₂ given off, were compared with measured ones, at 298 K and with r²SCAN's harmonic modes. HSE06's were 2.5% off (0.05 eV for each F; a root mean square), within our bar of 0.2 eV, r²SCAN's and DD-PBE0's 3%, and HISS's 6%. In crystalline In₂O₃ and ZnO, r²SCAN's search found no form that traps further electrons. That agrees with measured films of In₂O₃ and (Mg,Zn)O, in which F is a shallow donor, though most of their F gives no carrier. HSE06's gap of amorphous InGaZnO₄ is 21% under measured ones, and DD-PBE0's and HISS's are 8 to 9% over."], "members": [{"member": "In:Ga:Zn = 2:0:1, cooled at 30 K/ps", "note": "Over 8 of 16 sites, with a standard error of about 0.11. It leaves out the 8 at which r²SCAN found no trap. At 8 of the 8 the trap is shallow in r²SCAN, and a larger cell may not hold it. Hops were searched at 16 sites, which lets a form settle lower.", "r²SCAN": 1.31, "HSE06": 1.15, "DD-PBE0": 0.86, "HISS": 0.88, "HSE06, relaxed": 1.1}, {"member": "In:Ga:Zn = 5:1:3, cooled at 10 K/ps", "note": "Over 10 of 12 sites, with a standard error of about 0.08. It leaves out the 2 at which r²SCAN found no trap. At 10 of the 10 the trap is shallow in r²SCAN, and a larger cell may not hold it. Hops were searched at 12 sites, which lets a form settle lower.", "r²SCAN": 1.17, "HSE06": 1.04, "DD-PBE0": 0.73, "HISS": 0.81, "HSE06, relaxed": 1.0}, {"member": "In:Ga:Zn = 3:1:2, cooled at 10 K/ps", "note": "Over 13 of 14 sites, with a standard error of about 0.11. It leaves out the 1 at which r²SCAN found no trap. At 12 of the 13 the trap is shallow in r²SCAN, and a larger cell may not hold it. Hops were searched at 13 sites, which lets a form settle lower.", "r²SCAN": 1.04, "HSE06": 0.88, "DD-PBE0": 0.55, "HISS": 0.65, "HSE06, relaxed": 0.83}, {"member": "In:Ga:Zn = 4:2:3, cooled at 10 K/ps", "note": "Over 12 of 12 sites, with a standard error of about 0.06. At 11 of the 12 the trap is shallow in r²SCAN, and a larger cell may not hold it. Hops were searched at 11 sites, which lets a form settle lower.", "r²SCAN": 0.95, "HSE06": 0.77, "DD-PBE0": 0.42, "HISS": 0.5, "HSE06, relaxed": 0.73}, {"member": "In:Ga:Zn = 1:1:1, cooled at 10 K/ps", "note": "Over 28 of 32 sites, with a standard error of about 0.07. It leaves out the 1 at which r²SCAN found no trap. At 18 of the 28 the trap is shallow in r²SCAN, and a larger cell may not hold it. Hops were searched at 32 sites, which lets a form settle lower.", "r²SCAN": 1.0, "HSE06": 0.83, "DD-PBE0": 0.45, "HISS": 0.59, "HSE06, relaxed": 0.79}, {"member": "In:Ga:Zn = 1:3:2, cooled at 10 K/ps", "note": "Over 14 of 16 sites, with a standard error of about 0.05. At 4 of the 14 the trap is shallow in r²SCAN, and a larger cell may not hold it. Hops were searched at 16 sites, which lets a form settle lower.", "r²SCAN": 0.58, "HSE06": 0.36, "DD-PBE0": -0.09, "HISS": 0.08, "HSE06, relaxed": 0.33}, {"member": "In:Ga:Zn = 0:2:1, cooled at 10 K/ps", "note": "Over 16 of 16 sites, with a standard error of about 0.07. Hops were searched at 16 sites, which lets a form settle lower.", "r²SCAN": 0.5, "HSE06": 0.27, "DD-PBE0": -0.25, "HISS": 0.0, "HSE06, relaxed": 0.25}], "agreement": {"margin": 0.16, "all methods": {"on_each_member's_sign": {"agree": 5, "disagree": 1, "too_close_to_tell": 1}, "on_each_pair's_order": {"agree": 15, "disagree": 0, "too_close_to_tell": 6}}, "HSE06 against r²SCAN": {"on_each_member's_sign": {"agree": 7, "disagree": 0}, "on_each_pair's_order": {"agree": 15, "disagree": 0, "too_close_to_tell": 6}, "mean_difference": -0.179, "mean_absolute_difference_as_percent_of_the_mean_size": 19.1, "mean_absolute_difference_in_changes_between_members_as_percent_of_their_mean_size": 11.9}, "DD-PBE0 against r²SCAN": {"on_each_member's_sign": {"agree": 5, "disagree": 1, "too_close_to_tell": 1}, "on_each_pair's_order": {"agree": 15, "disagree": 0, "too_close_to_tell": 6}, "mean_difference": -0.554, "mean_absolute_difference_as_percent_of_the_mean_size": 59.2, "mean_absolute_difference_in_changes_between_members_as_percent_of_their_mean_size": 38.6}, "HISS against r²SCAN": {"on_each_member's_sign": {"agree": 5, "disagree": 0, "too_close_to_tell": 2}, "on_each_pair's_order": {"agree": 15, "disagree": 0, "too_close_to_tell": 6}, "mean_difference": -0.434, "mean_absolute_difference_as_percent_of_the_mean_size": 46.4, "mean_absolute_difference_in_changes_between_members_as_percent_of_their_mean_size": 18.4}, "HSE06, relaxed against r²SCAN": {"on_each_member's_sign": {"agree": 7, "disagree": 0}, "on_each_pair's_order": {"agree": 15, "disagree": 0, "too_close_to_tell": 6}, "mean_difference": -0.217, "mean_absolute_difference_as_percent_of_the_mean_size": 23.2, "mean_absolute_difference_in_changes_between_members_as_percent_of_their_mean_size": 8.9}}}, {"quantity": "the mean over sites of the formation energy at charge −1, in eV", "methods_and_checks": ["Plane-wave PAW DFT in our DFT code, in periodic amorphous cells of about 72 metal atoms that a learned potential quenched and r²SCAN relaxed. r²SCAN found the structures, and the hybrids are single points there. DD-PBE0 has 1/ε∞ of exact exchange, and HISS is a double range-separated hybrid. Each site is an O that was chosen at random, apart from its cell's others. \"HSE06, relaxed\" is no single point, but has each structure converged again in HSE06. At each charge DFT relaxed starting structures about the site. Where a first round of those gave a form of the wanted sort, with an even number of electrons, a learned potential proposed more. The lowest form of that sort was taken, which needn't be the lowest in the cell. Where hops were searched, it then settled, step by step, into any lower minimum that it reaches with its charge kept, either over less than 0.2 eV or, if that minimum is no hop away, by a way no higher than its lowest hop. The film wasn't annealed about it. At +1 it's the ion F⁻ at the chosen O's site, or within 2.5 Å of it. At −1, r²SCAN searched for a form that traps two further electrons on metals, of which one lies within 4.2 Å of that site or of the ion. Where there is none, or the level (+1/−1) lies over the conduction edge, it's a shallow donor as far as this search shows, and any such trap is at most metastable. Its starts had the ion at or beside its site, so that form and level are for an ion that has had no time to diffuse away. Parting into a neutral vacancy and a distant ion is often lower, and is estimated apart, where both were calculated. That adds the vacancy's formation energy to that of the added ion that is its cell's lowest in r²SCAN, with no interaction or barrier. Charge 0 wasn't searched, since all three traps of one electron that we tested gave it to the band in a larger cell. A formation energy has the Fermi level at the same method's conduction edge, counts F from ½F₂ and O from ½O₂ at rest, and has Kumagai and Oba's correction for a charge's images. A level (q/q′) is the Fermi level at which those charges' lowest forms tie. Unless they say otherwise, levels are counted from the same method's conduction edge in the perfect cell, with its atoms at rest, so a positive one is in the band. The valence edge is that cell's highest filled level, and a level under it means that the holes would rather be in the band. Two charges' forms may lie at different places, and what is calculated from both then includes the energy of that move. A site that has no such form, as one that traps nothing, has no value. Two sites that lead to one form count once. The methods share their sites, so they can agree on a difference that is only the sites' scatter. At 30 sites of ten such defects in three compositions, r²SCAN's search was repeated with up to twice the starts and other random shakes. Of their 55 forms, 51 kept their energy within 0.05 eV. The other four differed by 0.3 to 0.5 eV (20 to 35% of r²SCAN's mean gap), two each way, so a search can miss a lower form. The two that fell were among the five traps beside F or Cl, so the level (+1/−1) may well be too high, there by 0.15 eV. In cells four times as large, relaxed again in r²SCAN at the lower cutoff and with no new search, 55 formation energies moved by 0.13 eV, and 39 levels by 0.12 (root mean squares; both about 9% of that gap). Those of charged added O, of two holes and of two trapped electrons moved by up to 0.5. At the same structures, 16 r²SCAN levels differed in VASP by 0.04 eV, and 47 formation energies by 0.08 (root mean squares; 3 and 6% of that gap). From each method's conduction edge, 27 two-electron levels of added O, and of N, F or Cl in an O's place, lay on average 0.60 eV higher in r²SCAN than in the RPA with G₀W₀'s edge, and 0.42 higher in HSE06 (20 and 14% of G₀W₀'s gap). DD-PBE0's and HISS's differed from the RPA's by 2 and 4% of it (root mean squares). No energy or level of this defect in an amorphous film was compared with a measurement, so those and their trends with composition are unchecked. In crystals, the enthalpies of making ZnF₂ and GaF₃ from their metals' oxides and F₂, with O₂ given off, were compared with measured ones, at 298 K and with r²SCAN's harmonic modes. HSE06's were 2.5% off (0.05 eV for each F; a root mean square), within our bar of 0.2 eV, r²SCAN's and DD-PBE0's 3%, and HISS's 6%. In crystalline In₂O₃ and ZnO, r²SCAN's search found no form that traps further electrons. That agrees with measured films of In₂O₃ and (Mg,Zn)O, in which F is a shallow donor, though most of their F gives no carrier. HSE06's gap of amorphous InGaZnO₄ is 21% under measured ones, and DD-PBE0's and HISS's are 8 to 9% over."], "members": [{"member": "In:Ga:Zn = 2:0:1, cooled at 30 K/ps", "note": "Over 8 of 16 sites, with a standard error of about 0.21. Those that have it needn't be typical. At 8 of the 16 sites r²SCAN found no trap for further electrons at the defect. At 8 of the 8 the trap is shallow in r²SCAN, and a larger cell may not hold it. Hops were searched at 16 sites, which lets a form settle lower.", "r²SCAN": 0.78, "HSE06": 0.67, "DD-PBE0": 0.38, "HISS": 0.48, "HSE06, relaxed": 0.62}, {"member": "In:Ga:Zn = 5:1:3, cooled at 10 K/ps", "note": "Over 10 of 12 sites, with a standard error of about 0.22. At 2 of the 12 sites r²SCAN found no trap for further electrons at the defect. At 10 of the 10 the trap is shallow in r²SCAN, and a larger cell may not hold it. Hops were searched at 12 sites, which lets a form settle lower.", "r²SCAN": 1.0, "HSE06": 0.89, "DD-PBE0": 0.58, "HISS": 0.74, "HSE06, relaxed": 0.84}, {"member": "In:Ga:Zn = 3:1:2, cooled at 10 K/ps", "note": "Over 13 of 14 sites, with a standard error of about 0.18. At 1 of the 14 sites r²SCAN found no trap for further electrons at the defect. At 12 of the 13 the trap is shallow in r²SCAN, and a larger cell may not hold it. Hops were searched at 13 sites, which lets a form settle lower.", "r²SCAN": 0.78, "HSE06": 0.65, "DD-PBE0": 0.33, "HISS": 0.52, "HSE06, relaxed": 0.6}, {"member": "In:Ga:Zn = 4:2:3, cooled at 10 K/ps", "note": "Over 12 of 12 sites, with a standard error of about 0.14. At 11 of the 12 the trap is shallow in r²SCAN, and a larger cell may not hold it. Hops were searched at 11 sites, which lets a form settle lower.", "r²SCAN": 0.69, "HSE06": 0.53, "DD-PBE0": 0.17, "HISS": 0.3, "HSE06, relaxed": 0.51}, {"member": "In:Ga:Zn = 1:1:1, cooled at 10 K/ps", "note": "Over 30 of 32 sites, with a standard error of about 0.13. At 1 of the 32 sites r²SCAN found no trap for further electrons at the defect. At 19 of the 30 the trap is shallow in r²SCAN, and a larger cell may not hold it. Hops were searched at 32 sites, which lets a form settle lower.", "r²SCAN": 0.86, "HSE06": 0.74, "DD-PBE0": 0.36, "HISS": 0.58, "HSE06, relaxed": 0.7}, {"member": "In:Ga:Zn = 1:3:2, cooled at 10 K/ps", "note": "Over 15 of 16 sites, with a standard error of about 0.12. At 4 of the 15 the trap is shallow in r²SCAN, and a larger cell may not hold it. Hops were searched at 16 sites, which lets a form settle lower.", "r²SCAN": 0.62, "HSE06": 0.46, "DD-PBE0": 0.03, "HISS": 0.33, "HSE06, relaxed": 0.43}, {"member": "In:Ga:Zn = 0:2:1, cooled at 10 K/ps", "note": "Over 16 of 16 sites, with a standard error of about 0.14. Hops were searched at 16 sites, which lets a form settle lower.", "r²SCAN": 0.63, "HSE06": 0.46, "DD-PBE0": -0.04, "HISS": 0.29, "HSE06, relaxed": 0.44}], "agreement": {"margin": 0.31, "all methods": {"on_each_member's_sign": {"agree": 4, "disagree": 0, "too_close_to_tell": 3}, "on_each_pair's_order": {"agree": 2, "disagree": 0, "too_close_to_tell": 19}}, "HSE06 against r²SCAN": {"on_each_member's_sign": {"agree": 7, "disagree": 0}, "on_each_pair's_order": {"agree": 2, "disagree": 0, "too_close_to_tell": 19}, "mean_difference": -0.137, "mean_absolute_difference_as_percent_of_the_mean_size": 17.9, "mean_absolute_difference_in_changes_between_members_as_percent_of_their_mean_size": null}, "DD-PBE0 against r²SCAN": {"on_each_member's_sign": {"agree": 4, "disagree": 0, "too_close_to_tell": 3}, "on_each_pair's_order": {"agree": 2, "disagree": 0, "too_close_to_tell": 19}, "mean_difference": -0.507, "mean_absolute_difference_as_percent_of_the_mean_size": 66.2, "mean_absolute_difference_in_changes_between_members_as_percent_of_their_mean_size": null}, "HISS against r²SCAN": {"on_each_member's_sign": {"agree": 5, "disagree": 0, "too_close_to_tell": 2}, "on_each_pair's_order": {"agree": 2, "disagree": 0, "too_close_to_tell": 19}, "mean_difference": -0.303, "mean_absolute_difference_as_percent_of_the_mean_size": 39.6, "mean_absolute_difference_in_changes_between_members_as_percent_of_their_mean_size": null}, "HSE06, relaxed against r²SCAN": {"on_each_member's_sign": {"agree": 7, "disagree": 0}, "on_each_pair's_order": {"agree": 2, "disagree": 0, "too_close_to_tell": 19}, "mean_difference": -0.174, "mean_absolute_difference_as_percent_of_the_mean_size": 22.8, "mean_absolute_difference_in_changes_between_members_as_percent_of_their_mean_size": null}}}]}